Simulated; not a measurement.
{"formula": "HfMn6Al6", "space_group": "Imm2", "property": "electric field gradients and quadrupole couplings", "method": {"name": "r²SCAN", "program": "dft", "known_error": "In our tests on 74 crystals, none a known magnet or with a U, 83 quadrupole couplings lay typically 10% from the measured ones, but small ones can be far off, and in four salts with nearly degenerate d orbitals Fe's Mössbauer splittings were mostly 1.6 to 3 times too large."}, "notes": ["The gradients are for atoms at rest. Vzz is the tensor's principal value of largest size. A coupling is the size of eQVzz/h, for the isotope's tabulated quadrupole moment Q (Stone, IAEA, INDC(NDS)-0833, 2021). A site's number counts its element's sites in the structure's order.", "Spin–orbit coupling is left out, which can move the gradients at and beside Hf. In our tests it moved some heavy elements' by next to nothing, and Bi's in Bi₂Se₃ by over half.", "The gradients are those of the magnetic state, whose order, uneven filling of the orbitals or slight distortion can give a site a gradient or an asymmetry that the structure's symmetry forbids. Where it makes a site's atoms differ, the largest is given. An NQR line leaves out the hyperfine field of that order, which would split it.", "The remaining notes are on the crystal's structure and ground state.", "r²SCAN can give a metal moments that are too large, or that the real one lacks, and can choose the wrong order."], "caution": "Some of these results are doubtful; see the notes after them.", "values": {"sites": {"Hf": {"Vzz_1e21_V_per_m2": 6.76, "asymmetry": 0.08, "isotope": "177Hf", "quadrupole_coupling_size_MHz": 551, "highest_NQR_line_MHz": 118}, "Mn1": {"Vzz_1e21_V_per_m2": -6.2, "asymmetry": 0.84, "isotope": "55Mn", "quadrupole_coupling_size_MHz": 49.5, "highest_NQR_line_MHz": 13.4}, "Mn2": {"Vzz_1e21_V_per_m2": -6.54, "asymmetry": 0.73, "isotope": "55Mn", "quadrupole_coupling_size_MHz": 52.2, "highest_NQR_line_MHz": 14.4}, "Al1": {"Vzz_1e21_V_per_m2": 0.57, "asymmetry": 0.8, "Vzz_axis": "towards a neighbouring Al", "isotope": "27Al", "quadrupole_coupling_size_MHz": 2.02, "highest_NQR_line_MHz": 0.552}, "Al2": {"Vzz_1e21_V_per_m2": -3.12, "asymmetry": 0.72, "Vzz_axis": "along a", "isotope": "27Al", "quadrupole_coupling_size_MHz": 11.0, "highest_NQR_line_MHz": 3.06}, "Al3": {"Vzz_1e21_V_per_m2": -3.05, "asymmetry": 0.94, "Vzz_axis": "along a", "isotope": "27Al", "quadrupole_coupling_size_MHz": 10.8, "highest_NQR_line_MHz": 2.89}}}, "structure": {"cell": {"a": 8.613, "b": 8.839, "c": 5.048}, "sites": [["Hf", "2a", 0, 0, 0], ["Mn", "4c", 0.2363, 0, 0.4982], ["Mn", "8e", 0.2487, 0.254, 0.7652], ["Al", "4c", 0.3409, 0, 0.9826], ["Al", "4d", 0, 0.1824, 0.5144], ["Al", "4d", 0, 0.3479, 0.0287]], "relaxed_in": "r²SCAN", "starting_structure": "a calculated one from the Alexandria database"}, "ground_state": {"method": "r²SCAN", "program": "dft", "energy_above_hull_meV_per_atom": 66, "magnetic_order": "antiferromagnetic"}, "notes_on_the_results": {"notes": ["By Löwdin's projections, Al1's p orbital along the axis of Vzz holds 0.80 electrons, and the two across it 0.84 each on average; Al2's p orbital along the axis of Vzz holds 0.99 electrons, and the two across it 0.79 each on average; Al3's p orbital along the axis of Vzz holds 0.98 electrons, and the two across it 0.74 each on average. These counts move charge from anions to cations, so they compare only between sites with like neighbours, and to about 0.03 electron. In our tests such counts followed large changes of a gradient, but not always those of about 10%.", "At Hf, Mn1 and Mn2, a coarser mesh of k-points may change the gradient by up to a quarter, or by 0.04 × 10²¹ V/m² where it is small.", "Where the asymmetry is near 1, Vzz's sign and axis say little.", "The remaining notes are on the crystal's structure and ground state.", "The crystal's relaxation began in space group Immm with 13 atoms in the primitive cell, and didn't keep that symmetry."]}, "run_times": {"this_property": ["r²SCAN single point with electric field gradients, 2 runs (26 atoms, spin-polarised): 2.1 min (144 k-points) and 2.5 min (240 k-points) on 16 vCPUs (Intel Xeon).", "r²SCAN single point (26 atoms, 224 k-points, spin-polarised): 54 s on 16 vCPUs (AMD EPYC).", "Together these used 89 vCPU-minutes."]}}